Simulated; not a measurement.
{"conductor": "WC (WC type)", "space_group": "P-6m2 (187)", "shape": "a free-standing wire along [2-1-10]", "atoms_in_the_bare_cut's_repeat": "W8C8", "nominal_diameter_nm_at_r²SCAN's_lattice": 0.85, "series": ["The wires of WC (WC type) along [2-1-10]", "Conductors' bare wires of about 0.8 nm in diameter"], "about": "The ballistic conductance counts the channels that are open along the current, with the atoms at rest. It's the most that this perfect periodic structure could pass, with ideal contacts, and isn't a resistivity: a real line conducts far less once it's longer than a mean free path, and roughness can scatter its surface's states most.", "method": "Plane-wave PAW DFT in VASP, in r²SCAN, PBEsol, RPBE and PBEsol+SOC, at 450 eV, with the datasets C and W_sv, about 11 Å of vacuum and no dipole correction. The structure is r²SCAN's, and in PBEsol and RPBE it's scaled evenly to that method's own bulk volume, without being relaxed again. PBEsol+SOC adds spin–orbit coupling to PBEsol's converged potential from a run with no spin, without further self-consistency. The self-consistent run, which gives the work function, has a Gaussian smearing of 0.06 eV, and k-points that span 60 Å or more. In its fixed potential we took the bands and their slopes at 75 k-points in r²SCAN, on a mesh that is 3 times as fine near the Fermi level. Our own script then continued each level linearly across its cell of that mesh, found the chemical potential at 300 K, and averaged the number of open channels over the electrons' energies. The bulk's values are calculated likewise, along the same direction. The nominal diameter and cross-section are those of a cylinder that holds the conductor's atoms at the bulk's mean volume for an atom. The excess energy is at 0 K, over as much of the bulk crystal as its atoms make. 1 fΩ m² is 10⁻¹⁵ Ω m², and one quantum is 77.5 µS.", "structure_found_by": "Of the round cuts of about this diameter through the crystal, we took the one that breaks the fewest bonds for its girth and keeps near the formula, by a count of bonds and not by DFT. It keeps r²SCAN's bulk lattice along its axis, in the shortest repeat. PBEsol relaxed all its atoms, both as cut and from a shaken start with no symmetry. The shaken one ended no lower, to within 6 meV, so r²SCAN then relaxed the other. Longer repeats and other packings weren't searched, so it needn't be the lowest form, and a real wire might reconstruct or break up. r²SCAN's relaxation has 0.1 eV of smearing, and k-points that span 40 Å or more. With those it also tried a start with parallel moments and one with mixed signs. The cell is 0.023 eV lower with moments, so it was relaxed again with them, and the other methods start from those. Each method's final run also started from larger moments, whose state is taken, with no further relaxation, if it's over 3 meV lower. r²SCAN was also searched again with its final run's settings, from parallel and mixed moments, and the lowest settled state is taken if it's over 3 meV lower, in that method alone and with no further relaxation. Another magnetic order may be lower still.", "tests": "Our sums gave free electrons' exact conductance within 1% in one, two and three dimensions, but they can miscount at a node or a small gap, usually upwards, unless the mesh there is very fine. Several metals' bulk conductances are within about 1% of those that a second code, our DFT code, gave by another method, and CoSi's and CuAl2's within 3%. A finer mesh moved most tested bulks' by at most about 1%. In six wires, of Cu, Ru, Mo, NiAl, CoSi and NbAs, a cutoff of 600 eV, 5 Å more vacuum or denser k-points in the self-consistent run moved r²SCAN's conductance by at most 1.3%, its excess energy by 0.2% and its work function by 0.09 eV (2%). Two other settings matter more. ", "lab_check": "The conductance hasn't been checked against measurements. The work functions missed our check, on 24 clean faces of ten elements, in films of 1.5 nm or more, against Derry, Kern and Worth's recommended values (as arXiv:1902.07811 quotes them). On average r²SCAN's were 0.28 eV (5.9%) off, PBEsol's 0.20 eV (4.2%) and RPBE's 0.41 eV (8.7%), mostly too low, where our mark was 5%. Their changes between faces were 38 to 43% off, against a mark of 35%, though about 89% had the right sign.", "doubts": ["Some of these results are doubtful; see the notes after them."], "results": {"r²SCAN": {"ballistic_conductance_along": {"[2-1-10]": {"in_quanta_of_2e2_over_h": 5.02, "per_area_of_the_cross_section_per_fOhm_m2": 0.678, "the_bulk's_per_fOhm_m2": 0.264, "over_the_bulk's": 2.56, "quanta_with_the_chemical_potential_shifted_by_eV": {"-0.2": 5.3, "-0.1": 6.09, "+0.1": 4.81, "+0.2": 6.81}, "percent_in_the_up_spin": 54, "conductivity_over_the_bulk's_if_all_states_had_one_lifetime": 3.02}}, "density_of_states_at_the_chemical_potential_per_eV_and_atom_of_the_conductor": 0.296, "the_bulk's_density_of_states": 0.135, "work_function_eV": 4.76, "excess_energy_eV_per_atom": 1.281, "excess_energy_per_nominal_surface_J_m2": 4.19, "moments_in_the_atoms'_spheres_muB": {"least": -0.08, "most": 0.21, "sum": 0.31}, "another_state_of_the_spins": {"from": "larger starting moments", "the_cell's_energy_over_the_state_above_eV": -0.003, "moments_muB": {"least": -0.22, "most": 0.2, "sum": 0.18}}}, "PBEsol": {"lengths_scaled_by": 0.9952, "ballistic_conductance_along": {"[2-1-10]": {"in_quanta_of_2e2_over_h": 5.33, "per_area_of_the_cross_section_per_fOhm_m2": 0.727, "the_bulk's_per_fOhm_m2": 0.303, "over_the_bulk's": 2.4, "quanta_with_the_chemical_potential_shifted_by_eV": {"-0.2": 4.73, "-0.1": 6.28, "+0.1": 5.7, "+0.2": 6.78}, "percent_in_the_up_spin": 51, "conductivity_over_the_bulk's_if_all_states_had_one_lifetime": 2.54}}, "density_of_states_at_the_chemical_potential_per_eV_and_atom_of_the_conductor": 0.558, "the_bulk's_density_of_states": 0.15, "work_function_eV": 4.81, "excess_energy_eV_per_atom": 1.327, "excess_energy_per_nominal_surface_J_m2": 4.38, "moments_in_the_atoms'_spheres_muB": {"least": -0.01, "most": 0.06, "sum": 0.09}}, "RPBE": {"lengths_scaled_by": 1.0065, "ballistic_conductance_along": {"[2-1-10]": {"in_quanta_of_2e2_over_h": 5.04, "per_area_of_the_cross_section_per_fOhm_m2": 0.672, "the_bulk's_per_fOhm_m2": 0.275, "over_the_bulk's": 2.44, "quanta_with_the_chemical_potential_shifted_by_eV": {"-0.2": 5.21, "-0.1": 6.2, "+0.1": 5.69, "+0.2": 6.93}, "percent_in_the_up_spin": 54, "conductivity_over_the_bulk's_if_all_states_had_one_lifetime": 2.78}}, "density_of_states_at_the_chemical_potential_per_eV_and_atom_of_the_conductor": 0.401, "the_bulk's_density_of_states": 0.151, "work_function_eV": 4.58, "excess_energy_eV_per_atom": 1.135, "excess_energy_per_nominal_surface_J_m2": 3.67, "moments_in_the_atoms'_spheres_muB": {"least": -0.02, "most": 0.15, "sum": 0.24}}, "PBEsol+SOC": {"lengths_scaled_by": 0.9952, "ballistic_conductance_along": {"[2-1-10]": {"in_quanta_of_2e2_over_h": 5.84, "per_area_of_the_cross_section_per_fOhm_m2": 0.797, "the_bulk's_per_fOhm_m2": 0.298, "over_the_bulk's": 2.67, "quanta_with_the_chemical_potential_shifted_by_eV": {"-0.2": 4.55, "-0.1": 5.58, "+0.1": 5.42, "+0.2": 6.69}, "conductivity_over_the_bulk's_if_all_states_had_one_lifetime": 2.47}}, "density_of_states_at_the_chemical_potential_per_eV_and_atom_of_the_conductor": 0.735, "the_bulk's_density_of_states": 0.156}}, "agreement_on_the_conductance_per_area": {"[2-1-10]": {"range_across_methods_as_percent_of_their_mean": 17, "it_is": "above the bulk's in every method"}}, "inside_the_wire": {"about": "In r²SCAN. The shares of the conductance along [2-1-10] weigh each state by its projections on the atoms' spheres, which favour d orbitals.", "a_bond_joins_atoms_of_the_ideal_cut_within_A": 2.64, "percent_of_the_bulk's_bonds_lost": 25, "mean_change_in_a_bond's_length_percent": -3.3, "widest_distance_across_between_nuclei_A": 7.9, "percent_of_atoms_that_lost_a_bond": 62, "percent_of_the_conductance_on_those": 75}, "structure_in_r²SCAN": {"repeat_A": [[2.9164, 0.0, 0.0]], "currents'_directions": {"[2-1-10]": [1.0, 0.0, 0.0]}, "atoms_A": [["W", 0.0, 4.192, 8.014], ["C", 1.458, 5.596, 8.823], ["C", 1.458, 2.734, 8.769], ["C", 0.0, 5.487, 6.343], ["W", 1.458, 4.143, 10.509], ["W", 0.0, 7.039, 7.915], ["C", 0.0, 2.795, 6.372], ["W", 1.458, 4.077, 5.592], ["C", 0.0, 5.64, 11.115], ["W", 1.458, 6.924, 10.536], ["W", 0.0, 1.42, 7.901], ["W", 1.458, 6.91, 5.486], ["C", 0.0, 2.634, 11.042], ["C", 1.458, 8.095, 8.985], ["W", 1.458, 1.411, 10.298], ["C", 0.0, 8.103, 6.013]], "their_moments_muB": [-0.01, -0.01, 0.0, 0.0, 0.04, 0.02, 0.01, 0.19, -0.01, 0.1, -0.17, -0.07, -0.02, 0.0, 0.15, 0.0]}, "notes_on_the_results": {"doubts": ["It has moments in r²SCAN, unlike the bulk in these runs. r²SCAN tends to overestimate a metal's moments, so they may be too large or spurious.", "The methods differ by over half on the largest moment, which is part of their spread.", "Its moments gain only 23 meV, on few k-points, and weren't checked on denser ones, which removed some such gains in other wires.", "PBEsol's state has some spin, which PBEsol+SOC leaves out, so their difference needn't have the size, or even the sign, of spin–orbit coupling's own effect.", "In r²SCAN two starts ended in different states of the spins. "]}, "run_times": ["r²SCAN relaxation of a bulk crystal, in VASP, 2 runs (2 atoms): 16 to 41 s each on 16 vCPUs (AMD EPYC, Intel Xeon).", "r²SCAN bands of a bulk crystal, in VASP (2 atoms): 1,062 s on 16 vCPUs (AMD EPYC).", "PBEsol relaxation of a bulk crystal, in VASP, 2 runs (2 atoms): 11 to 50 s each on 16 vCPUs (AMD EPYC, Intel Xeon).", "PBEsol bands of a bulk crystal, in VASP (2 atoms): 257 s on 16 vCPUs (AMD EPYC).", "RPBE relaxation of a bulk crystal, in VASP, 2 runs (2 atoms): 10 to 38 s each on 16 vCPUs (AMD EPYC, Intel Xeon).", "RPBE bands of a bulk crystal, in VASP (2 atoms): 310 s on 16 vCPUs (AMD EPYC).", "PBEsol bands with spin–orbit coupling of a bulk crystal, in VASP (2 atoms): 1,563 s on 16 vCPUs (AMD EPYC).", "PBEsol relaxation of a wire, in VASP, 2 runs (16 atoms): 256 to 316 s each on 32 vCPUs (AMD EPYC).", "r²SCAN relaxation of a wire, in VASP, 2 runs (16 atoms): 263 to 402 s each on 32 vCPUs (AMD EPYC).", "r²SCAN single point of a wire, in VASP, 5 runs (16 atoms): 307 to 1,091 s each on 32 vCPUs (AMD EPYC, Intel Xeon).", "r²SCAN bands of a wire, in VASP (16 atoms): 1,507 s on 32 vCPUs (Intel Xeon).", "r²SCAN single point of a bulk crystal, in VASP (2 atoms): 106 s on 16 vCPUs (AMD EPYC).", "PBEsol bands of a wire, in VASP (16 atoms): 946 s on 32 vCPUs (Intel Xeon).", "PBEsol single point of a wire, in VASP (16 atoms): 111 s on 32 vCPUs (AMD EPYC).", "PBEsol single point of a bulk crystal, in VASP (2 atoms): 32 s on 16 vCPUs (AMD EPYC).", "RPBE bands of a wire, in VASP (16 atoms): 748 s on 32 vCPUs (Intel Xeon).", "RPBE single point of a wire, in VASP (16 atoms): 142 s on 32 vCPUs (AMD EPYC).", "RPBE single point of a bulk crystal, in VASP (2 atoms): 48 s on 16 vCPUs (AMD EPYC).", "PBEsol bands with spin–orbit coupling of a wire, in VASP (16 atoms): 1,722 s on 32 vCPUs (Intel Xeon)."]}